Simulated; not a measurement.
{"formula": "FeSi", "space_group": "P2_13", "property": "the elastic constants, and the bulk, shear and Young's moduli", "method": {"name": "small strains, starting from the crystal as relaxed in r²SCAN", "program": "our DFT code", "run_in": "r²SCAN", "as_run": ["Our DFT code strained the relaxed crystal, in r²SCAN."], "in_general": "The cell is strained slightly along each independent direction, its atoms are relaxed, and the elastic constants are read from the stresses, in the ground state's own method and magnetic order. The moduli are Hill's means for a dense polycrystal at 0 K. They say how a perfect crystal gives at first, and nothing of when it yields or breaks. Our DFT code, VASP or ABINIT gives the forces and stresses, and our own scripts fit the constants to them. Outside our DFT code they also relax the atoms, and they correct VASP's stress for its cutoff."}, "notes": ["Our DFT code strained the relaxed crystal, in r²SCAN."], "values": {"bulk_modulus_in_GPa": 197, "shear_modulus_in_GPa": 134, "Young's_modulus_in_GPa": 328}, "structure": {"cell": {"a": 4.445}, "sites": [["Fe", "4a", 0.1109, 0.1109, 0.1109], ["Si", "4a", 0.4052, 0.4052, 0.4052]], "relaxed_in": "r²SCAN", "starting_structure": "a calculated one from the Materials Project"}, "notes_on_the_results": {"notes": ["Elastic constants in GPa (atoms relaxed under strains of about 2%, averaged over magnetic domains): C₁₁ = 367, C₁₂ = 112, C₄₄ = 139.", "A polycrystal, by Hill's mean: bulk modulus 197 GPa, shear modulus 134 GPa, Young's modulus 328 GPa, Poisson's ratio 0.22."]}, "run_times": {"this_calculation": ["Our DFT code, r²SCAN relaxation in a fixed cell for the elastic constants, 9 runs (16 atoms, 864 k-points, spin-polarised): from 4.2 min (4 steps) to 15 min (5 steps) on 16 vCPUs, summing to 82 min."]}}